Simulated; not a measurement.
{"formula": "BiNpTe", "space_group": "P4/nmm", "property": "magnetic ground state among collinear orders", "method": {"name": "r²SCAN+rVV10", "program": "dft", "known_error": "On compounds of Ce, Yb and the actinides in our tests, it told rightly whether a magnet has a net moment or is an antiferromagnet in 29 of 41, and gave moments to 30 of 43 that have no magnetic order."}, "notes": ["The moments are spins alone, and a site's is that within a sphere whose radius is about 0.4 of its atom's shortest bond.", "The values with spin–orbit coupling rest on a further run, with no atom moved and the spins started along c. All the others leave it out. A small change in an actinide's spin doesn't show that the coupling matters little.", "A partly filled 5f shell has several states in r²SCAN, and a calculation can end in one that is up to 0.1 eV per atom above the lowest, with another gap and another ranking of the magnetic orders. In our tests, r²SCAN's volumes for metals with moments on uranium, plutonium or americium ran from 6% too small to 15% too large.", "The moments on neptunium are the spins alone, without the orbital moment, which opposes the spin and is usually as large or larger. The real moments on neptunium, and their order, may be quite different, and in many such metals they vanish.", "DFT can miss strong correlation in the 5f bands of neptunium, so the real states at the Fermi level may be quite different.", "r²SCAN+rVV10 can give a metal moments that are too large, or that the real one lacks, and can choose the wrong order."], "caution": "Some of these results are doubtful; see the notes after them.", "values": {"magnetic_order": "antiferromagnetic", "kind_of_order_is_decided_in_this_method": true, "net_moment_μB_per_formula_unit": 0.0, "site_moments_μB": {"Bi": [0.06, -0.06], "Np": [3.88, -3.88], "Te": [0.03, -0.03]}, "with_spin_orbit": {"sizes_of_spin_moments_μB": {"Np": 3.74}}, "without_it_on_the_same_k_points": {"sizes_of_spin_moments_μB": {"Np": 3.88}}, "list_of_orders_from_another_structure_or_filling": [{"order": "spins opposed in half of the Np–Np pairs at 4.42 Å, half at 5.10 Å, half at 6.18 Å and all at 6.25 Å", "energy_meV_per_magnetic_atom": -132}, {"order": "spins opposed in none of the Np–Np pairs at 4.42 Å, none at 5.10 Å, all at 6.18 Å and none at 6.25 Å", "energy_meV_per_magnetic_atom": -6.6}, {"order": "the ground state's order (spins opposed in none of the Np–Np pairs at 4.42 Å, all at 5.10 Å, all at 6.18 Å and none at 6.25 Å)", "energy_meV_per_magnetic_atom": -6.0}, {"order": "parallel spins", "energy_meV_per_magnetic_atom": 0}]}, "structure": {"origin_choice": 2, "cell": {"a": 4.423, "c": 9.392}, "sites": [["Bi", "2a", 0.75, 0.25, 0], ["Np", "2c", 0.25, 0.25, 0.2841], ["Te", "2c", 0.25, 0.25, 0.6298]], "relaxed_in": "r²SCAN+rVV10", "starting_structure": "a calculated one, made by putting other elements into a structure from the Materials Project or the Crystallography Open Database and relaxing it with the learned potential PET-OMat"}, "ground_state": {"method": "r²SCAN+rVV10", "program": "dft", "energy_above_hull_meV_per_atom": 0}, "notes_on_the_results": {"notes": ["By their coarse meshes of k-points, the list's energies can be several meV off.", "Spins are parallel out to 4.42 Å, and opposed in all of the Np–Np pairs at 5.12 Å and in all at 6.19 Å. The spins form alternating (001) layers, 4.1 to 5.3 Å apart. The pairs that Te bridges at over 140° are Np–Te–Np at 6.25 Å (151°), all parallel.", "This is the lowest state found from six collinear starts. The list's distances and energies, per Np, are from rougher runs with fewer k-points, on the structure to which parallel spins first relaxed. With the two compared states relaxed and with the full k-points, this state lies 6.4 meV per Np below parallel spins. The order that is lowest in the list ends 11.3 meV per Np above this one. The list leaves out further states, from +1.8 up.", "Parallel spins gain 145 meV per Np by a distortion that changes the crystal's symmetry, to which an opposed order led, and the comparison allows for that. Much of that gain may come from another filling of the f orbitals, and not from the atoms' moves.", "A distortion to a lower symmetry strains the crystal by up to 0.4% and shifts atoms by up to 0.04 Å, which is averaged out in the structure that is given.", "The list is from before parallel spins gained 145 meV per Np, so its differences hold much of that gain, and aren't couplings of the spins.", "Spin–orbit coupling takes the ground state's density of states at the Fermi level from 0.08 to 0.02 per eV per atom."]}}